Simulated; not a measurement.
{"material": "LaPt₅ on GaAs(001)", "family": "metallic compounds on III–V and II–VI semiconductors", "design": {"semiconductor": "GaAs", "face": "(001)", "contact": "LaPt5"}, "name": "LaPt₅ on GaAs(001)", "semiconductor": "GaAs", "semiconductor_face": "(001)", "contact": "LaPt5", "contact_structure": "relaxed from COD 1523073", "contact_space_group": "P6/mmm", "spin": "none, so any magnetic order is left out", "terminating_element": null, "segregated_element": null, "method": "Periodic cells of alternating semiconductor and contact, each with two interfaces and its own orientation of the contact, which takes the strain. The learned potential PET-MAD chose each cell's endings and arrangement. Our DFT code then relaxed all but the semiconductor's middle in r²SCAN (PAW, 480 eV). A barrier joins r²SCAN's Fermi level to the bulk's HSE06 band edges through the electrostatic potential in that middle, with spin–orbit coupling in the valence edge. It and the interface energy are means of the cell's two interfaces. The interface energy is against the bulk semiconductor and the strained contact, whose strain energy is the learned potential's, at the chemical potentials given, which are in the middle of any range that is left free, and against the pure element for any added atoms. That with no reservoir has each cell at the potentials that favour it least, of those that the two crystals allow. A relaxation has settled once its forces are under 0.12 eV/Å and the next step promises under 0.03 eV, or once they are under 0.35 eV/Å and two steps have gained under 0.03 eV.", "check_against_measurements": {"summary": "This method failed its comparison with measurements on such contacts. Against 47 published barriers of cleanly laid contacts on III–V crystals, nearly all pure metals and two on an antimony-covered face, it was 0.30 eV off (root mean square), and 0.19 eV too low on average. The difference between two contacts on one crystal was 0.22 eV off, which is worse than the 0.17 eV of predicting none, though the difference between two semiconductors under one metal did beat that. These compounds, the ordered alloys and interface energies are unchecked. So these values are this method's, and aren't known to be a real contact's.", "properties": {}}, "notes": ["arsenic's chemical potential is against its layers as r²SCAN relaxed them, which lie much further apart than in grey arsenic", "every interface is clean and at 0 K; the search lets the outer 3 to 4 Å of each crystal mix, which for a reactive metal can take up most or all of the contact, as that may be only 11 Å thick", "the search is short and can miss the lowest arrangement, and the barriers have no image lowering or band bending", "the k-mesh is shifted to leave out the zone's centre, so states at a band's very edge aren't sampled; a negative barrier means that the Fermi level lies in the band, and its size is rough", "VASP supplied the band edges' small steps from the k-mesh to the true extrema, and the spin–orbit shift"], "caution": "Some of these results are doubtful; see the notes after them.", "electron_barrier_eV": 0.68, "hole_barrier_eV": 0.55, "hse06_band_gap_eV": 1.23, "interface_energy_J_per_m2": 0.42, "interface_energy_with_no_reservoir_J_per_m2": 1.25, "values_are": "means over the cells", "cells_without_a_result": 0, "barrier_standard_error_eV": 0.07, "barrier_standard_error_is": "from the 0.14 eV by which such a contact's cells usually scatter", "chemical_potentials_against_the_elements_eV": {"Ga": -0.45, "As": -0.45, "La": -2.51, "Pt": -0.5}, "cells": [{"contact_face": "(0001)", "contact_strains_percent": [4.5, 0.5], "area_angstrom2": 80.4, "formula": "As35Ga39La12Pt50", "electron_barrier_eV": 0.68, "hole_barrier_eV": 0.55, "interface_energy_J_per_m2": 0.39, "rough_electron_barriers_at_the_semiconductors_upper_and_lower_faces_from_the_field_in_its_middle_eV": [0.59, 0.76], "k_mesh": [6, 2, 1], "largest_force_eV_per_angstrom": 0.068, "relaxation_settled": true, "thickest_mixed_layer_angstrom": 1.9, "contact_atoms": 62, "contact_atoms_over_3.6_angstrom_from_the_semiconductors": 37, "structure_from_the_learned_potential": {"lattice_angstrom": [[4.01, 4.01, 0.0], [-12.029, 8.019, 0.0], [1.374, 2.362, 35.802]], "species": ["Pt", "Pt", "Pt", "Pt", "Pt", "Pt", "Pt", "Pt", "Pt", "La", "La", "La", "Ga", "Ga", "Pt", "Pt", "Pt", "Pt", "Pt", "Ga", "Ga", "Ga", "As", "As", "As", "As", "As", "Ga", "Ga", "Ga", "Ga", "Ga", "As", "As", "As", "As", "As", "Ga", "Ga", "Ga", "Ga", "Ga", "As", "As", "As", "As", "As", "Ga", "Ga", "Ga", "Ga", "Ga", "As", "As", "As", "As", "As", "Ga", "Ga", "Ga", "Ga", "Ga", "As", "As", "As", "As", "As", "Ga", "Ga", "Ga", "Ga", "Ga", "As", "As", "As", "As", "As", "Ga", "Ga", "Ga", "Ga", "Ga", "As", "As", "As", "As", "As", "Ga", "Ga", "Ga", "Pt", "Pt", "Pt", "Pt", "Pt", "Pt", "Ga", "La", "La", "La", "Pt", "Pt", "Pt", "Pt", "Pt", "Pt", "Pt", "Pt", "Pt", "La", "La", "La", "Pt", "Pt", "Pt", "Pt", "Pt", "Pt", "Pt", "Pt", "Pt", "Pt", "Pt", "Pt", "Pt", "Pt", "Pt", "La", "La", "La", "Pt", "Pt", "Pt", "Pt", "Pt", "Pt"], "cartesian_positions_angstrom": [[-11.155, 7.432, -13.62], [-2.393, 2.796, -13.561], [-8.579, 6.703, -13.608], [-3.903, 8.046, -13.603], [-3.088, 5.422, -13.567], [-5.853, 5.997, -13.586], [-9.164, 9.407, -13.446], [-0.436, 4.835, -13.278], [2.253, 4.16, -13.296], [-5.234, 3.555, -11.844], [-6.627, 8.412, -11.844], [0.379, 2.257, -11.664], [-8.41, 11.051, -11.514], [1.21, 5.496, -11.331], [-7.612, 5.546, -11.379], [-4.212, 6.45, -11.358], [-9.937, 7.687, -11.209], [-2.111, 3.957, -11.14], [-9.567, 10.026, -9.692], [-5.918, 5.986, -9.661], [-2.774, 5.87, -9.518], [-9.09, 5.976, -9.554], [1.953, 4.218, -8.872], [-2.041, 3.73, -8.612], [-10.049, 7.979, -8.522], [-1.947, 7.91, -8.39], [-6.035, 8.052, -8.37], [0.036, 4.019, -7.266], [3.853, 4.063, -7.224], [-3.956, 3.888, -7.033], [-8.057, 8.109, -7.009], [-3.984, 8.0, -6.99], [0.006, 2.035, -5.751], [-8.013, 6.042, -5.648], [-8.049, 10.124, -5.676], [0.009, 5.916, -5.658], [-4.001, 5.956, -5.653], [-6.015, 10.024, -4.253], [-2.005, 6.015, -4.253], [-6.015, 6.015, -4.253], [2.005, 2.005, -4.253], [-2.005, 2.005, -4.253], [-10.024, 8.019, -2.835], [-6.015, 4.01, -2.835], [-6.015, 8.019, -2.835], [2.005, 4.01, -2.835], [-2.005, 4.01, -2.835], [-4.01, 8.019, -1.418], [0.0, 4.01, -1.418], [-4.01, 4.01, -1.418], [-8.019, 8.019, -1.418], [0.0, 0.0, -1.418], [-8.019, 6.015, 0.0], [0.0, 6.015, 0.0], [-4.01, 6.015, 0.0], [-8.019, 10.024, 0.0], [0.0, 2.005, 0.0], [-2.005, 6.015, 1.418], [2.005, 2.005, 1.418], [-2.005, 2.005, 1.418], [-6.015, 6.015, 1.418], [-6.015, 10.024, 1.418], [-2.005, 8.019, 2.835], [2.005, 4.01, 2.835], [-2.005, 4.01, 2.835], [-6.015, 8.019, 2.835], [-10.024, 8.019, 2.835], [0.0, 4.01, 4.253], [-8.019, 8.019, 4.253], [0.0, 0.0, 4.253], [-4.01, 4.01, 4.253], [-4.01, 8.019, 4.253], [-0.089, 6.034, 5.695], [-7.962, 10.016, 5.656], [-0.038, 2.003, 5.66], [-4.038, 6.006, 5.728], [-7.949, 6.011, 5.646], [-10.01, 10.02, 6.986], [-2.088, 2.017, 7.056], [-5.905, 9.937, 7.055], [-2.07, 6.101, 7.219], [-6.033, 6.076, 7.204], [-9.885, 7.969, 8.352], [1.969, 4.01, 8.426], [-2.043, 3.999, 8.603], [-2.293, 8.124, 8.679], [-5.624, 8.04, 8.687], [-7.845, 8.816, 9.444], [-7.921, 11.889, 9.663], [0.051, 3.036, 9.684], [-4.144, 3.854, 9.722], [-6.584, 4.413, 11.124], [-1.628, 4.02, 11.216], [-6.181, 7.997, 11.178], [-8.281, 10.184, 11.372], [0.729, 1.488, 11.386], [-0.802, 6.497, 11.592], [-9.228, 6.974, 11.745], [-4.01, 5.92, 11.726], [1.789, 4.542, 11.893], [-4.465, 8.448, 13.388], [-3.105, 3.134, 13.463], [-6.537, 6.418, 13.427], [-7.713, 11.813, 13.583], [-0.442, 2.502, 13.59], [-7.157, 9.064, 13.564], [-9.79, 9.825, 13.608], [-1.778, 7.788, 13.623], [-1.117, 5.11, 13.633], [-9.142, 7.149, 15.808], [-3.758, 5.778, 15.817], [1.563, 4.438, 15.907], [-5.942, 7.937, 15.67], [-0.574, 6.662, 15.75], [0.65, 1.368, 15.771], [-8.225, 10.261, 15.745], [-6.993, 4.945, 15.691], [-1.573, 3.542, 15.782], [-9.799, 9.784, 17.928], [-4.452, 8.429, 17.876], [-3.091, 3.122, 17.938], [-7.117, 9.095, 17.855], [-1.77, 7.776, 17.867], [-0.441, 2.455, 17.982], [-6.45, 6.426, 17.873], [-1.089, 5.114, 17.959], [-7.785, 11.809, 17.904], [-9.124, 7.129, 19.917], [-3.758, 5.795, 19.93], [1.527, 4.398, 20.025], [-6.022, 7.984, 20.033], [-0.559, 6.714, 20.097], [0.607, 1.29, 20.133], [-8.194, 10.274, 20.042], [-6.905, 4.846, 20.042], [-1.614, 3.524, 20.184]]}, "structure_relaxed_in_r2scan": {"lattice_angstrom": [[4.01, 4.01, 0.0], [-12.029, 8.019, 0.0], [1.397, 2.36, 35.729]], "species": ["Pt", "Pt", "Pt", "Pt", "Pt", "Pt", "Pt", "Pt", "Pt", "La", "La", "La", "Ga", "Ga", "Pt", "Pt", "Pt", "Pt", "Pt", "Ga", "Ga", "Ga", "As", "As", "As", "As", "As", "Ga", "Ga", "Ga", "Ga", "Ga", "As", "As", "As", "As", "As", "Ga", "Ga", "Ga", "Ga", "Ga", "As", "As", "As", "As", "As", "Ga", "Ga", "Ga", "Ga", "Ga", "As", "As", "As", "As", "As", "Ga", "Ga", "Ga", "Ga", "Ga", "As", "As", "As", "As", "As", "Ga", "Ga", "Ga", "Ga", "Ga", "As", "As", "As", "As", "As", "Ga", "Ga", "Ga", "Ga", "Ga", "As", "As", "As", "As", "As", "Ga", "Ga", "Ga", "Pt", "Pt", "Pt", "Pt", "Pt", "Pt", "Ga", "La", "La", "La", "Pt", "Pt", "Pt", "Pt", "Pt", "Pt", "Pt", "Pt", "Pt", "La", "La", "La", "Pt", "Pt", "Pt", "Pt", "Pt", "Pt", "Pt", "Pt", "Pt", "Pt", "Pt", "Pt", "Pt", "Pt", "Pt", "La", "La", "La", "Pt", "Pt", "Pt", "Pt", "Pt", "Pt"], "cartesian_positions_angstrom": [[-11.18, 7.431, -13.611], [-2.436, 2.794, -13.562], [-8.607, 6.696, -13.599], [-3.884, 8.056, -13.579], [-3.108, 5.438, -13.574], [-5.868, 6.03, -13.582], [-9.181, 9.399, -13.455], [-0.475, 4.822, -13.303], [2.231, 4.171, -13.307], [-5.254, 3.557, -11.87], [-6.614, 8.439, -11.873], [0.356, 2.24, -11.689], [-8.457, 11.021, -11.509], [1.151, 5.498, -11.357], [-7.61, 5.622, -11.375], [-4.227, 6.4, -11.358], [-9.966, 7.714, -11.209], [-2.125, 3.96, -11.138], [-9.649, 10.054, -9.659], [-5.926, 5.982, -9.621], [-2.8, 5.858, -9.487], [-9.077, 6.001, -9.518], [1.994, 4.285, -8.852], [-2.033, 3.721, -8.611], [-10.029, 7.969, -8.486], [-1.949, 7.899, -8.374], [-6.022, 8.051, -8.36], [0.068, 4.016, -7.281], [3.867, 4.061, -7.208], [-3.938, 3.886, -7.039], [-8.054, 8.118, -7.004], [-3.984, 8.001, -6.973], [0.012, 2.039, -5.737], [-8.012, 6.049, -5.642], [-8.041, 10.124, -5.656], [0.012, 5.917, -5.655], [-4.002, 5.949, -5.649], [-6.015, 10.024, -4.253], [-2.005, 6.015, -4.253], [-6.015, 6.015, -4.253], [2.005, 2.005, -4.253], [-2.005, 2.005, -4.253], [-10.024, 8.019, -2.835], [-6.015, 4.01, -2.835], [-6.015, 8.019, -2.835], [2.005, 4.01, -2.835], [-2.005, 4.01, -2.835], [-4.01, 8.019, -1.418], [0.0, 4.01, -1.418], [-4.01, 4.01, -1.418], [-8.019, 8.019, -1.418], [0.0, 0.0, -1.418], [-8.019, 6.015, 0.0], [0.0, 6.015, 0.0], [-4.01, 6.015, 0.0], [-8.019, 10.024, 0.0], [0.0, 2.005, 0.0], [-2.005, 6.015, 1.418], [2.005, 2.005, 1.418], [-2.005, 2.005, 1.418], [-6.015, 6.015, 1.418], [-6.015, 10.024, 1.418], [-2.005, 8.019, 2.835], [2.005, 4.01, 2.835], [-2.005, 4.01, 2.835], [-6.015, 8.019, 2.835], [-10.024, 8.019, 2.835], [0.0, 4.01, 4.253], [-8.019, 8.019, 4.253], [0.0, 0.0, 4.253], [-4.01, 4.01, 4.253], [-4.01, 8.019, 4.253], [-0.092, 6.035, 5.686], [-7.956, 10.019, 5.653], [-0.044, 2.004, 5.658], [-4.037, 6.006, 5.723], [-7.953, 6.008, 5.647], [-10.008, 10.029, 6.973], [-2.094, 2.023, 7.053], [-5.908, 9.933, 7.068], [-2.067, 6.102, 7.224], [-6.034, 6.081, 7.209], [-9.872, 7.982, 8.338], [1.97, 4.012, 8.423], [-2.028, 3.995, 8.583], [-2.267, 8.128, 8.677], [-5.636, 8.034, 8.689], [-7.853, 8.849, 9.448], [-7.91, 11.902, 9.648], [0.053, 3.028, 9.67], [-4.123, 3.827, 9.72], [-6.562, 4.351, 11.126], [-1.663, 3.969, 11.227], [-6.201, 7.995, 11.172], [-8.248, 10.218, 11.383], [0.652, 1.493, 11.414], [-0.788, 6.473, 11.617], [-9.216, 6.968, 11.802], [-4.026, 5.891, 11.781], [1.787, 4.531, 11.955], [-4.449, 8.44, 13.39], [-3.1, 3.125, 13.501], [-6.538, 6.434, 13.468], [-7.731, 11.809, 13.612], [-0.435, 2.501, 13.634], [-7.148, 9.066, 13.573], [-9.785, 9.812, 13.604], [-1.765, 7.812, 13.646], [-1.1, 5.108, 13.642], [-9.139, 7.145, 15.824], [-3.766, 5.782, 15.833], [1.582, 4.432, 15.914], [-5.946, 7.955, 15.676], [-0.596, 6.64, 15.76], [0.664, 1.362, 15.759], [-8.225, 10.231, 15.737], [-6.973, 4.944, 15.703], [-1.57, 3.578, 15.783], [-9.805, 9.786, 17.892], [-4.447, 8.421, 17.865], [-3.094, 3.149, 17.899], [-7.099, 9.12, 17.835], [-1.756, 7.795, 17.853], [-0.461, 2.43, 17.933], [-6.49, 6.443, 17.862], [-1.066, 5.112, 17.941], [-7.786, 11.802, 17.865], [-9.116, 7.128, 19.862], [-3.763, 5.807, 19.872], [1.536, 4.388, 19.971], [-6.031, 7.999, 19.994], [-0.547, 6.702, 20.043], [0.636, 1.292, 20.068], [-8.218, 10.274, 19.986], [-6.898, 4.853, 20.004], [-1.608, 3.536, 20.113]]}}, {"contact_face": "(11-20)", "contact_strains_percent": [2.1, -4.6], "area_angstrom2": 80.4, "formula": "As39Ga41La10Pt43", "electron_barrier_eV": 0.61, "hole_barrier_eV": 0.62, "interface_energy_J_per_m2": 0.41, "k_mesh": [4, 4, 1], "largest_force_eV_per_angstrom": 0.082, "relaxation_settled": true, "thickest_mixed_layer_angstrom": 1.4, "contact_atoms": 53, "contact_atoms_over_3.6_angstrom_from_the_semiconductors": 30, "structure_from_the_learned_potential": {"lattice_angstrom": [[4.01, 8.019, 0.0], [-8.019, 4.01, 0.0], [-1.572, -1.987, 34.95]], "species": ["Pt", "La", "Pt", "La", "Pt", "Pt", "Pt", "Pt", "Pt", "Pt", "Pt", "Pt", "La", "Ga", "La", "As", "Pt", "Pt", "Pt", "As", "As", "As", "Ga", "Ga", "Ga", "Ga", "Ga", "As", "As", "As", "As", "As", "Ga", "Ga", "Ga", "Ga", "Ga", "As", "As", "As", "As", "As", "Ga", "Ga", "Ga", "Ga", "Ga", "As", "As", "As", "As", "As", "Ga", "Ga", "Ga", "Ga", "Ga", "As", "As", "As", "As", "As", "Ga", "Ga", "Ga", "Ga", "Ga", "As", "As", "As", "As", "As", "Ga", "Ga", "Ga", "Ga", "Ga", "As", "As", "As", "As", "As", "Ga", "Ga", "Ga", "Ga", "Ga", "As", "As", "As", "As", "As", "Ga", "Pt", "Ga", "Pt", "Ga", "Ga", "Pt", "Pt", "Ga", "Pt", "Pt", "La", "La", "Pt", "Pt", "Pt", "Pt", "La", "Pt", "Pt", "Pt", "Pt", "Pt", "Pt", "La", "Pt", "Pt", "Pt", "Pt", "La", "La", "Pt", "Pt", "Pt", "Pt", "Pt", "Pt", "Pt", "Pt", "Pt", "Pt"], "cartesian_positions_angstrom": [[-6.818, 4.564, -15.374], [-1.388, 2.021, -15.328], [-4.097, 3.192, -15.249], [0.584, 5.944, -15.244], [-2.091, 7.187, -15.215], [-2.475, 9.881, -15.258], [-4.85, 8.557, -15.216], [-4.467, 5.88, -15.075], [1.319, 2.946, -13.933], [-0.434, 8.823, -13.836], [-4.517, 10.917, -13.82], [-2.345, 4.883, -13.697], [-5.684, 3.868, -12.812], [1.757, 8.236, -12.776], [-3.484, 7.949, -12.754], [-0.262, 4.098, -12.554], [-2.771, 2.638, -12.031], [-0.112, 6.512, -11.693], [-0.075, 1.725, -11.696], [-3.429, 5.119, -11.41], [-0.493, 9.003, -11.394], [-4.256, 10.944, -11.334], [-6.273, 5.968, -10.113], [1.691, 6.19, -10.048], [-1.705, 5.947, -9.875], [-2.277, 9.979, -9.885], [-1.722, 2.021, -9.861], [-6.017, 8.043, -8.719], [-5.961, 4.019, -8.573], [-2.102, 7.964, -8.484], [1.945, 8.051, -8.456], [-1.876, 3.994, -8.418], [-4.108, 8.001, -7.12], [-4.004, 12.006, -7.113], [-3.969, 4.012, -7.105], [0.112, 3.994, -7.072], [-0.047, 8.062, -7.064], [-4.02, 2.03, -5.66], [-4.029, 6.013, -5.684], [-4.019, 10.005, -5.689], [0.028, 1.983, -5.675], [0.012, 6.02, -5.678], [2.005, 6.015, -4.253], [-2.005, 2.005, -4.253], [-2.005, 6.015, -4.253], [-2.005, 10.024, -4.253], [-6.015, 6.015, -4.253], [2.005, 8.019, -2.835], [-2.005, 4.01, -2.835], [-2.005, 8.019, -2.835], [-6.015, 4.01, -2.835], [2.005, 4.01, -2.835], [-4.01, 8.019, -1.418], [4.01, 8.019, -1.418], [0.0, 4.01, -1.418], [0.0, 8.019, -1.418], [-4.01, 4.01, -1.418], [-4.01, 10.024, 0.0], [0.0, 2.005, 0.0], [0.0, 6.015, 0.0], [-4.01, 2.005, 0.0], [-4.01, 6.015, 0.0], [-2.005, 6.015, 1.418], [-2.005, 10.024, 1.418], [-6.015, 6.015, 1.418], [2.005, 6.015, 1.418], [-2.005, 2.005, 1.418], [-2.005, 8.019, 2.835], [-6.015, 4.01, 2.835], [2.005, 4.01, 2.835], [2.005, 8.019, 2.835], [-2.005, 4.01, 2.835], [0.0, 4.01, 4.253], [0.0, 8.019, 4.253], [-4.01, 4.01, 4.253], [-4.01, 8.019, 4.253], [0.0, 0.0, 4.253], [0.017, 6.022, 5.646], [-4.074, 2.007, 5.706], [-3.956, 6.008, 5.648], [-4.032, 10.047, 5.68], [0.018, 1.978, 5.721], [-1.958, 6.065, 7.068], [1.981, 6.083, 7.09], [-5.903, 5.87, 7.092], [-2.057, 1.935, 7.111], [-2.095, 10.119, 7.164], [-5.997, 7.991, 8.314], [-1.799, 8.073, 8.5], [-2.219, 4.057, 8.491], [2.009, 8.01, 8.721], [-6.07, 4.016, 8.771], [-0.077, 3.183, 9.211], [-0.007, 0.813, 10.036], [-3.994, 2.876, 10.116], [-0.034, 8.36, 10.161], [-2.817, 7.087, 10.44], [-5.388, 8.563, 10.584], [-2.29, 4.674, 10.96], [2.246, 6.991, 11.078], [-0.045, 5.923, 11.392], [-2.058, 1.805, 11.46], [0.323, 3.286, 11.604], [-5.207, 5.59, 11.673], [-2.846, 10.049, 11.676], [-4.065, 2.982, 12.702], [-1.899, 6.878, 12.732], [-0.036, 0.796, 12.811], [1.838, 5.05, 12.944], [1.036, 8.014, 14.027], [-4.009, 7.916, 14.138], [-1.599, 9.211, 14.167], [-6.424, 6.619, 14.206], [-3.679, 5.25, 14.23], [-4.385, 10.579, 14.249], [-6.032, 3.893, 14.265], [-1.106, 3.886, 14.228], [-2.012, 6.905, 15.547], [-3.991, 2.897, 15.578], [2.051, 4.861, 15.656], [-0.054, 0.92, 15.556], [-5.015, 5.948, 16.959], [-3.01, 9.882, 16.927], [-0.019, 5.904, 16.91], [-2.014, 1.902, 17.007], [0.31, 3.237, 16.956], [2.312, 7.246, 16.901], [-2.381, 4.583, 17.0], [-0.341, 8.581, 16.905], [1.901, 4.93, 18.402], [0.069, 0.87, 18.272], [-1.976, 6.9, 18.356], [-4.01, 2.88, 18.414]]}, "structure_relaxed_in_r2scan": {"lattice_angstrom": [[4.01, 8.019, 0.0], [-8.019, 4.01, 0.0], [-1.557, -1.975, 35.001]], "species": ["Pt", "La", "Pt", "La", "Pt", "Pt", "Pt", "Pt", "Pt", "Pt", "Pt", "Pt", "La", "Ga", "La", "As", "Pt", "Pt", "Pt", "As", "As", "As", "Ga", "Ga", "Ga", "Ga", "Ga", "As", "As", "As", "As", "As", "Ga", "Ga", "Ga", "Ga", "Ga", "As", "As", "As", "As", "As", "Ga", "Ga", "Ga", "Ga", "Ga", "As", "As", "As", "As", "As", "Ga", "Ga", "Ga", "Ga", "Ga", "As", "As", "As", "As", "As", "Ga", "Ga", "Ga", "Ga", "Ga", "As", "As", "As", "As", "As", "Ga", "Ga", "Ga", "Ga", "Ga", "As", "As", "As", "As", "As", "Ga", "Ga", "Ga", "Ga", "Ga", "As", "As", "As", "As", "As", "Ga", "Pt", "Ga", "Pt", "Ga", "Ga", "Pt", "Pt", "Ga", "Pt", "Pt", "La", "La", "Pt", "Pt", "Pt", "Pt", "La", "Pt", "Pt", "Pt", "Pt", "Pt", "Pt", "La", "Pt", "Pt", "Pt", "Pt", "La", "La", "Pt", "Pt", "Pt", "Pt", "Pt", "Pt", "Pt", "Pt", "Pt", "Pt"], "cartesian_positions_angstrom": [[-6.823, 4.541, -15.387], [-1.401, 2.03, -15.348], [-4.15, 3.197, -15.317], [0.562, 5.919, -15.25], [-2.113, 7.18, -15.24], [-2.499, 9.862, -15.215], [-4.852, 8.537, -15.266], [-4.491, 5.883, -15.104], [1.296, 2.934, -13.93], [-0.431, 8.827, -13.872], [-4.552, 10.896, -13.833], [-2.387, 4.867, -13.74], [-5.663, 3.882, -12.845], [1.748, 8.244, -12.81], [-3.506, 7.923, -12.79], [-0.309, 4.078, -12.551], [-2.728, 2.658, -12.008], [-0.089, 6.495, -11.689], [-0.058, 1.735, -11.646], [-3.452, 5.116, -11.397], [-0.468, 9.011, -11.414], [-4.241, 11.008, -11.343], [-6.26, 5.97, -10.067], [1.715, 6.209, -10.031], [-1.71, 5.948, -9.883], [-2.255, 10.006, -9.897], [-1.719, 2.02, -9.828], [-6.006, 8.063, -8.694], [-5.962, 4.022, -8.527], [-2.104, 7.976, -8.491], [1.942, 8.059, -8.422], [-1.878, 4.002, -8.394], [-4.1, 8.003, -7.118], [-4.002, 12.002, -7.094], [-3.964, 4.019, -7.088], [0.114, 3.999, -7.062], [-0.06, 8.066, -7.06], [-4.02, 2.031, -5.652], [-4.027, 6.02, -5.674], [-4.015, 10.001, -5.679], [0.029, 1.984, -5.666], [0.009, 6.026, -5.67], [2.005, 6.015, -4.253], [-2.005, 2.005, -4.253], [-2.005, 6.015, -4.253], [-2.005, 10.024, -4.253], [-6.015, 6.015, -4.253], [2.005, 8.019, -2.835], [-2.005, 4.01, -2.835], [-2.005, 8.019, -2.835], [-6.015, 4.01, -2.835], [2.005, 4.01, -2.835], [-4.01, 8.019, -1.418], [4.01, 8.019, -1.418], [0.0, 4.01, -1.418], [0.0, 8.019, -1.418], [-4.01, 4.01, -1.418], [-4.01, 10.024, 0.0], [0.0, 2.005, 0.0], [0.0, 6.015, 0.0], [-4.01, 2.005, 0.0], [-4.01, 6.015, 0.0], [-2.005, 6.015, 1.418], [-2.005, 10.024, 1.418], [-6.015, 6.015, 1.418], [2.005, 6.015, 1.418], [-2.005, 2.005, 1.418], [-2.005, 8.019, 2.835], [-6.015, 4.01, 2.835], [2.005, 4.01, 2.835], [2.005, 8.019, 2.835], [-2.005, 4.01, 2.835], [0.0, 4.01, 4.253], [0.0, 8.019, 4.253], [-4.01, 4.01, 4.253], [-4.01, 8.019, 4.253], [0.0, 0.0, 4.253], [0.019, 6.02, 5.631], [-4.077, 2.01, 5.689], [-3.945, 6.013, 5.643], [-4.018, 10.04, 5.674], [0.028, 1.982, 5.699], [-1.94, 6.059, 7.067], [1.984, 6.102, 7.063], [-5.895, 5.886, 7.08], [-2.055, 1.935, 7.075], [-2.086, 10.126, 7.178], [-6.042, 8.009, 8.278], [-1.773, 8.06, 8.482], [-2.224, 4.039, 8.459], [2.054, 8.025, 8.642], [-6.063, 4.041, 8.753], [-0.096, 3.216, 9.246], [-0.01, 0.789, 10.044], [-3.994, 2.891, 10.128], [0.059, 8.383, 10.051], [-2.817, 7.084, 10.427], [-5.41, 8.602, 10.552], [-2.266, 4.682, 10.946], [2.237, 7.014, 11.131], [-0.052, 5.951, 11.457], [-2.076, 1.802, 11.439], [0.323, 3.267, 11.625], [-5.195, 5.588, 11.69], [-2.81, 10.017, 11.706], [-4.02, 2.983, 12.741], [-1.971, 6.847, 12.758], [-0.059, 0.776, 12.798], [1.858, 5.027, 12.928], [1.032, 8.006, 14.101], [-4.024, 7.916, 14.163], [-1.612, 9.194, 14.176], [-6.443, 6.606, 14.196], [-3.736, 5.261, 14.284], [-4.394, 10.567, 14.253], [-6.05, 3.872, 14.244], [-1.099, 3.925, 14.292], [-2.029, 6.9, 15.579], [-4.018, 2.893, 15.6], [2.038, 4.856, 15.672], [-0.055, 0.912, 15.567], [-5.026, 5.93, 16.99], [-3.022, 9.876, 16.95], [-0.025, 5.903, 16.944], [-2.026, 1.882, 17.004], [0.313, 3.229, 16.998], [2.309, 7.234, 16.937], [-2.377, 4.57, 17.023], [-0.359, 8.574, 16.95], [1.899, 4.928, 18.433], [0.043, 0.87, 18.315], [-1.993, 6.892, 18.383], [-4.0, 2.885, 18.43]]}}, {"contact_face": "(10-10)", "contact_strains_percent": [5.1, -3.7], "area_angstrom2": 96.5, "formula": "As54Ga49La17Pt64", "electron_barrier_eV": 0.67, "hole_barrier_eV": 0.56, "interface_energy_J_per_m2": 0.45, "rough_electron_barriers_at_the_semiconductors_upper_and_lower_faces_from_the_field_in_its_middle_eV": [0.85, 0.49], "k_mesh": [4, 4, 1], "largest_force_eV_per_angstrom": 0.064, "relaxation_settled": true, "thickest_mixed_layer_angstrom": 1.9, "contact_atoms": 81, "contact_atoms_over_3.6_angstrom_from_the_semiconductors": 56, "structure_from_the_learned_potential": {"lattice_angstrom": [[4.01, 8.019, 0.0], [-8.019, 8.019, 0.0], [-3.575, 3.134, 40.771]], "species": ["Pt", "Pt", "Pt", "Pt", "Pt", "Pt", "Pt", "Pt", "Pt", "Pt", "Pt", "Pt", "Pt", "Pt", "Pt", "Pt", "La", "La", "Ga", "La", "La", "Pt", "Pt", "Pt", "Pt", "La", "As", "As", "As", "As", "As", "As", "Ga", "Ga", "Ga", "Ga", "Ga", "Ga", "As", "As", "As", "As", "As", "As", "Ga", "Ga", "Ga", "Ga", "Ga", "Ga", "As", "As", "As", "As", "As", "As", "Ga", "Ga", "Ga", "Ga", "Ga", "Ga", "As", "As", "As", "As", "As", "As", "Ga", "Ga", "Ga", "Ga", "Ga", "Ga", "As", "As", "As", "As", "As", "As", "Ga", "Ga", "Ga", "Ga", "Ga", "Ga", "As", "As", "As", "As", "As", "As", "Ga", "Ga", "Ga", "Ga", "Ga", "Ga", "As", "As", "As", "As", "As", "As", "Ga", "Ga", "Ga", "Ga", "Ga", "Ga", "As", "As", "As", "As", "As", "As", "Ga", "Ga", "Ga", "Ga", "Ga", "Ga", "As", "As", "As", "As", "As", "Pt", "Pt", "Pt", "Pt", "La", "La", "La", "La", "As", "Pt", "Pt", "Pt", "Pt", "Pt", "Pt", "Pt", "Pt", "Pt", "Pt", "Pt", "Pt", "Pt", "Pt", "Pt", "Pt", "La", "La", "La", "La", "Pt", "Pt", "Pt", "Pt", "Pt", "Pt", "Pt", "Pt", "Pt", "Pt", "Pt", "Pt", "Pt", "Pt", "Pt", "Pt", "Pt", "Pt", "Pt", "Pt", "La", "La", "La", "La", "Pt", "Pt", "Pt", "Pt"], "cartesian_positions_angstrom": [[-0.375, 9.14, -16.926], [-3.391, 15.17, -16.886], [-2.415, 5.123, -16.807], [-5.385, 11.193, -16.756], [0.341, 1.609, -16.082], [-0.135, 6.654, -16.098], [-0.665, 11.599, -16.035], [-5.138, 8.673, -15.936], [-2.641, 7.669, -15.94], [2.357, 5.706, -15.901], [-2.155, 2.589, -15.896], [-3.171, 12.757, -15.87], [0.127, 4.126, -15.377], [-4.757, 6.11, -15.224], [-3.052, 10.216, -15.069], [2.121, 8.143, -14.906], [-0.701, 8.998, -13.977], [-6.965, 7.414, -13.902], [-1.842, 12.142, -13.873], [-2.287, 4.982, -13.788], [-5.473, 11.507, -13.685], [-0.47, 2.076, -13.581], [0.655, 6.182, -13.576], [-3.915, 8.151, -13.385], [-0.404, 12.147, -11.98], [2.167, 8.048, -11.908], [-3.921, 9.913, -11.611], [-4.073, 6.508, -11.555], [-4.052, 13.695, -11.506], [0.021, 2.694, -11.349], [0.058, 5.462, -11.372], [0.014, 9.929, -11.161], [-2.083, 14.023, -10.091], [-5.898, 9.985, -10.063], [-2.057, 6.088, -10.069], [-2.104, 9.973, -9.925], [2.098, 5.751, -9.854], [-1.972, 2.239, -9.765], [-6.068, 7.995, -8.605], [-2.009, 12.04, -8.58], [2.048, 7.992, -8.568], [-2.006, 7.993, -8.515], [-5.958, 11.868, -8.419], [-2.039, 4.194, -8.424], [-4.052, 7.994, -7.14], [0.015, 8.026, -7.126], [-8.001, 8.005, -7.104], [-0.067, 12.043, -7.075], [-3.94, 12.02, -7.058], [0.01, 4.022, -7.058], [-0.011, 1.995, -5.677], [0.018, 6.035, -5.672], [0.003, 10.022, -5.686], [-4.032, 6.022, -5.67], [-4.0, 9.994, -5.683], [-4.004, 14.033, -5.666], [-6.015, 6.015, -4.253], [-6.015, 10.024, -4.253], [2.005, 6.015, -4.253], [-2.005, 2.005, -4.253], [-2.005, 6.015, -4.253], [-2.005, 10.024, -4.253], [-6.015, 8.019, -2.835], [2.005, 4.01, -2.835], [2.005, 8.019, -2.835], [-2.005, 4.01, -2.835], [-2.005, 8.019, -2.835], [-2.005, 12.029, -2.835], [-4.01, 4.01, -1.418], [-4.01, 8.019, -1.418], [-4.01, 12.029, -1.418], [0.0, 0.0, -1.418], [0.0, 4.01, -1.418], [0.0, 8.019, -1.418], [-4.01, 6.015, 0.0], [-4.01, 10.024, 0.0], [-4.01, 14.034, 0.0], [0.0, 2.005, 0.0], [0.0, 6.015, 0.0], [0.0, 10.024, 0.0], [-2.005, 2.005, 1.418], [-2.005, 6.015, 1.418], [-2.005, 10.024, 1.418], [-6.015, 6.015, 1.418], [-6.015, 10.024, 1.418], [2.005, 6.015, 1.418], [-2.005, 4.01, 2.835], [-2.005, 8.019, 2.835], [-2.005, 12.029, 2.835], [-6.015, 8.019, 2.835], [2.005, 4.01, 2.835], [2.005, 8.019, 2.835], [0.0, 0.0, 4.253], [0.0, 4.01, 4.253], [0.0, 8.019, 4.253], [-4.01, 4.01, 4.253], [-4.01, 8.019, 4.253], [-4.01, 12.029, 4.253], [-0.066, 2.007, 5.683], [0.016, 6.027, 5.681], [-0.025, 10.011, 5.678], [-3.954, 6.01, 5.66], [-4.02, 10.02, 5.667], [-3.991, 14.04, 5.656], [-1.958, 13.991, 7.031], [-6.053, 10.095, 7.042], [2.039, 6.114, 7.087], [-2.025, 9.939, 7.111], [-1.974, 6.013, 7.133], [1.936, 10.009, 7.154], [-5.998, 8.028, 8.353], [1.961, 4.11, 8.443], [-1.988, 11.968, 8.455], [-2.018, 4.004, 8.574], [-1.969, 7.962, 8.628], [1.979, 8.048, 8.65], [-4.028, 12.096, 9.801], [-4.114, 7.972, 9.868], [-7.871, 8.116, 9.872], [-0.048, 11.936, 9.981], [0.015, 4.227, 9.98], [-0.008, 7.702, 10.2], [-3.78, 10.055, 11.206], [0.787, 2.22, 11.233], [-4.181, 14.127, 11.263], [-4.593, 5.916, 11.348], [0.923, 10.031, 11.492], [-0.748, 5.836, 11.639], [-0.09, 8.232, 12.768], [-5.425, 10.231, 12.941], [-2.502, 14.17, 12.98], [1.556, 5.054, 13.153], [-1.623, 11.343, 13.162], [-0.634, 0.715, 13.226], [-3.31, 7.652, 13.286], [-1.914, 4.397, 13.288], [0.986, 10.33, 14.12], [-3.989, 12.264, 14.571], [-0.868, 6.311, 14.591], [-5.995, 8.253, 14.736], [-0.679, 3.705, 15.302], [-1.176, 8.835, 15.321], [-3.237, 4.765, 15.344], [-4.203, 14.748, 15.368], [-3.731, 9.78, 15.362], [1.306, 7.858, 15.346], [-6.21, 10.788, 15.459], [-5.706, 5.764, 15.508], [1.489, 5.313, 16.198], [-0.452, 1.247, 16.229], [-1.42, 11.277, 16.239], [-3.423, 7.264, 16.26], [-0.946, 6.285, 17.777], [1.063, 10.288, 17.686], [-3.974, 12.293, 17.727], [-5.961, 8.279, 17.788], [-4.385, 5.23, 17.782], [-2.43, 9.284, 17.733], [0.519, 3.291, 17.746], [2.54, 7.268, 17.738], [-3.445, 7.277, 19.272], [-1.444, 11.28, 19.29], [1.569, 5.269, 19.294], [-0.472, 1.266, 19.261], [-3.179, 4.778, 20.13], [-1.19, 8.775, 20.077], [-6.214, 10.777, 20.056], [-4.192, 14.793, 20.071], [-0.688, 3.765, 20.085], [1.318, 7.777, 20.105], [-3.703, 9.784, 20.078], [-5.691, 5.764, 20.075], [-0.918, 6.274, 20.891], [1.052, 10.285, 20.89], [-3.962, 12.288, 20.879], [-5.972, 8.274, 20.869], [1.536, 5.288, 22.44], [-0.438, 1.273, 22.389], [-1.441, 11.294, 22.441], [-3.451, 7.288, 22.347], [-1.874, 4.27, 22.433], [0.023, 8.279, 22.45], [-5.033, 10.28, 22.399], [-2.886, 14.272, 22.408]]}, "structure_relaxed_in_r2scan": {"lattice_angstrom": [[4.01, 8.019, 0.0], [-8.019, 8.019, 0.0], [-3.628, 3.139, 40.805]], "species": ["Pt", "Pt", "Pt", "Pt", "Pt", "Pt", "Pt", "Pt", "Pt", "Pt", "Pt", "Pt", "Pt", "Pt", "Pt", "Pt", "La", "La", "Ga", "La", "La", "Pt", "Pt", "Pt", "Pt", "La", "As", "As", "As", "As", "As", "As", "Ga", "Ga", "Ga", "Ga", "Ga", "Ga", "As", "As", "As", "As", "As", "As", "Ga", "Ga", "Ga", "Ga", "Ga", "Ga", "As", "As", "As", "As", "As", "As", "Ga", "Ga", "Ga", "Ga", "Ga", "Ga", "As", "As", "As", "As", "As", "As", "Ga", "Ga", "Ga", "Ga", "Ga", "Ga", "As", "As", "As", "As", "As", "As", "Ga", "Ga", "Ga", "Ga", "Ga", "Ga", "As", "As", "As", "As", "As", "As", "Ga", "Ga", "Ga", "Ga", "Ga", "Ga", "As", "As", "As", "As", "As", "As", "Ga", "Ga", "Ga", "Ga", "Ga", "Ga", "As", "As", "As", "As", "As", "As", "Ga", "Ga", "Ga", "Ga", "Ga", "Ga", "As", "As", "As", "As", "As", "Pt", "Pt", "Pt", "Pt", "La", "La", "La", "La", "As", "Pt", "Pt", "Pt", "Pt", "Pt", "Pt", "Pt", "Pt", "Pt", "Pt", "Pt", "Pt", "Pt", "Pt", "Pt", "Pt", "La", "La", "La", "La", "Pt", "Pt", "Pt", "Pt", "Pt", "Pt", "Pt", "Pt", "Pt", "Pt", "Pt", "Pt", "Pt", "Pt", "Pt", "Pt", "Pt", "Pt", "Pt", "Pt", "La", "La", "La", "La", "Pt", "Pt", "Pt", "Pt"], "cartesian_positions_angstrom": [[-0.304, 9.157, -16.93], [-3.343, 15.146, -16.886], [-2.367, 5.145, -16.85], [-5.318, 11.183, -16.776], [0.362, 1.588, -16.098], [-0.084, 6.66, -16.113], [-0.615, 11.608, -16.032], [-5.106, 8.662, -15.948], [-2.598, 7.707, -15.984], [2.395, 5.707, -15.91], [-2.092, 2.606, -15.942], [-3.132, 12.742, -15.843], [0.187, 4.122, -15.434], [-4.684, 6.124, -15.229], [-3.048, 10.2, -15.007], [2.148, 8.156, -14.906], [-0.666, 8.985, -14.018], [-6.956, 7.39, -13.948], [-1.76, 12.152, -13.878], [-2.234, 4.955, -13.87], [-5.416, 11.557, -13.707], [-0.44, 2.123, -13.577], [0.705, 6.15, -13.57], [-3.924, 8.126, -13.337], [-0.257, 12.051, -12.001], [2.202, 8.077, -11.972], [-3.969, 9.928, -11.585], [-4.105, 6.418, -11.532], [-4.038, 13.71, -11.47], [-0.01, 2.76, -11.317], [0.067, 5.452, -11.344], [-0.049, 9.823, -11.13], [-2.089, 14.062, -10.036], [-5.921, 10.013, -10.046], [-2.077, 6.063, -10.062], [-2.15, 9.985, -9.907], [2.11, 5.779, -9.826], [-2.025, 2.232, -9.749], [-6.087, 8.022, -8.571], [-2.02, 12.05, -8.562], [2.03, 8.0, -8.554], [-2.032, 7.989, -8.513], [-5.966, 11.886, -8.402], [-2.054, 4.19, -8.409], [-4.063, 7.992, -7.13], [-0.004, 8.021, -7.127], [-8.025, 8.017, -7.089], [-0.078, 12.038, -7.063], [-3.948, 12.029, -7.046], [0.002, 4.022, -7.055], [-0.015, 2.001, -5.669], [0.013, 6.036, -5.672], [-0.001, 10.015, -5.683], [-4.035, 6.022, -5.664], [-4.0, 9.996, -5.679], [-4.009, 14.042, -5.659], [-6.015, 6.015, -4.253], [-6.015, 10.024, -4.253], [2.005, 6.015, -4.253], [-2.005, 2.005, -4.253], [-2.005, 6.015, -4.253], [-2.005, 10.024, -4.253], [-6.015, 8.019, -2.835], [2.005, 4.01, -2.835], [2.005, 8.019, -2.835], [-2.005, 4.01, -2.835], [-2.005, 8.019, -2.835], [-2.005, 12.029, -2.835], [-4.01, 4.01, -1.418], [-4.01, 8.019, -1.418], [-4.01, 12.029, -1.418], [0.0, 0.0, -1.418], [0.0, 4.01, -1.418], [0.0, 8.019, -1.418], [-4.01, 6.015, 0.0], [-4.01, 10.024, 0.0], [-4.01, 14.034, 0.0], [0.0, 2.005, 0.0], [0.0, 6.015, 0.0], [0.0, 10.024, 0.0], [-2.005, 2.005, 1.418], [-2.005, 6.015, 1.418], [-2.005, 10.024, 1.418], [-6.015, 6.015, 1.418], [-6.015, 10.024, 1.418], [2.005, 6.015, 1.418], [-2.005, 4.01, 2.835], [-2.005, 8.019, 2.835], [-2.005, 12.029, 2.835], [-6.015, 8.019, 2.835], [2.005, 4.01, 2.835], [2.005, 8.019, 2.835], [0.0, 0.0, 4.253], [0.0, 4.01, 4.253], [0.0, 8.019, 4.253], [-4.01, 4.01, 4.253], [-4.01, 8.019, 4.253], [-4.01, 12.029, 4.253], [-0.065, 2.005, 5.677], [0.016, 6.024, 5.676], [-0.029, 10.011, 5.67], [-3.956, 6.011, 5.658], [-4.023, 10.021, 5.658], [-3.984, 14.038, 5.648], [-1.959, 13.996, 7.03], [-6.05, 10.079, 7.033], [2.046, 6.092, 7.072], [-2.031, 9.943, 7.096], [-1.978, 5.999, 7.128], [1.936, 10.009, 7.139], [-5.994, 8.026, 8.362], [1.955, 4.089, 8.426], [-1.991, 11.977, 8.44], [-2.032, 3.99, 8.561], [-1.961, 7.965, 8.595], [1.988, 8.035, 8.612], [-4.033, 12.09, 9.776], [-4.089, 7.978, 9.856], [-7.878, 8.117, 9.866], [-0.061, 11.949, 9.975], [0.006, 4.224, 9.957], [0.006, 7.73, 10.166], [-3.742, 10.056, 11.187], [0.815, 2.206, 11.252], [-4.226, 14.118, 11.236], [-4.646, 5.942, 11.347], [0.877, 9.978, 11.407], [-0.684, 5.876, 11.615], [-0.165, 8.297, 12.803], [-5.393, 10.231, 12.935], [-2.549, 14.172, 12.978], [1.562, 5.034, 13.159], [-1.626, 11.332, 13.153], [-0.667, 0.715, 13.234], [-3.291, 7.622, 13.322], [-1.901, 4.442, 13.308], [1.014, 10.355, 14.136], [-3.993, 12.265, 14.55], [-0.817, 6.329, 14.619], [-6.001, 8.267, 14.728], [-0.692, 3.696, 15.315], [-1.169, 8.848, 15.326], [-3.235, 4.776, 15.367], [-4.191, 14.758, 15.345], [-3.742, 9.781, 15.354], [1.31, 7.888, 15.369], [-6.209, 10.796, 15.47], [-5.7, 5.788, 15.499], [1.53, 5.32, 16.188], [-0.417, 1.248, 16.238], [-1.429, 11.294, 16.227], [-3.46, 7.285, 16.27], [-0.951, 6.282, 17.773], [1.074, 10.298, 17.689], [-3.952, 12.294, 17.744], [-5.953, 8.284, 17.798], [-4.378, 5.224, 17.78], [-2.422, 9.295, 17.719], [0.494, 3.333, 17.743], [2.573, 7.267, 17.722], [-3.439, 7.287, 19.259], [-1.427, 11.277, 19.298], [1.568, 5.288, 19.287], [-0.467, 1.272, 19.243], [-3.19, 4.8, 20.155], [-1.208, 8.775, 20.114], [-6.229, 10.802, 20.074], [-4.204, 14.797, 20.067], [-0.707, 3.754, 20.11], [1.316, 7.807, 20.093], [-3.719, 9.802, 20.05], [-5.704, 5.774, 20.073], [-0.888, 6.269, 20.92], [1.019, 10.3, 20.93], [-3.953, 12.298, 20.894], [-5.969, 8.288, 20.888], [1.547, 5.288, 22.459], [-0.45, 1.274, 22.378], [-1.438, 11.298, 22.443], [-3.433, 7.295, 22.339], [-1.888, 4.286, 22.465], [0.06, 8.253, 22.48], [-4.992, 10.288, 22.411], [-2.931, 14.311, 22.422]]}}, {"contact_face": "(10-10)", "contact_strains_percent": [4.5, -3.2], "area_angstrom2": 96.5, "formula": "As55Ga49La17Pt64", "electron_barrier_eV": 0.76, "hole_barrier_eV": 0.47, "interface_energy_J_per_m2": 0.46, "k_mesh": [6, 2, 1], "largest_force_eV_per_angstrom": 0.096, "relaxation_settled": true, "thickest_mixed_layer_angstrom": 0.0, "contact_atoms": 81, "contact_atoms_over_3.6_angstrom_from_the_semiconductors": 60, "structure_from_the_learned_potential": {"lattice_angstrom": [[4.01, 4.01, 0.0], [-12.029, 12.029, 0.0], [-2.78, 3.628, 40.922]], "species": ["Pt", "Pt", "Pt", "Pt", "Pt", "Pt", "Pt", "Pt", "Pt", "Pt", "Pt", "Pt", "Pt", "Pt", "Pt", "Pt", "Pt", "La", "La", "La", "Pt", "Pt", "Pt", "La", "La", "As", "As", "As", "As", "As", "As", "As", "Ga", "Ga", "Ga", "Ga", "Ga", "Ga", "As", "As", "As", "As", "As", "As", "Ga", "Ga", "Ga", "Ga", "Ga", "Ga", "As", "As", "As", "As", "As", "As", "Ga", "Ga", "Ga", "Ga", "Ga", "Ga", "As", "As", "As", "As", "As", "As", "Ga", "Ga", "Ga", "Ga", "Ga", "Ga", "As", "As", "As", "As", "As", "As", "Ga", "Ga", "Ga", "Ga", "Ga", "Ga", "As", "As", "As", "As", "As", "As", "Ga", "Ga", "Ga", "Ga", "Ga", "Ga", "As", "As", "As", "As", "As", "As", "Ga", "Ga", "Ga", "Ga", "Ga", "Ga", "As", "As", "As", "As", "As", "As", "Ga", "Ga", "Ga", "Ga", "Ga", "Ga", "As", "As", "As", "As", "As", "As", "Ga", "Pt", "Pt", "Pt", "Pt", "La", "La", "La", "La", "Pt", "Pt", "Pt", "Pt", "Pt", "Pt", "Pt", "Pt", "Pt", "Pt", "Pt", "Pt", "Pt", "Pt", "Pt", "Pt", "La", "La", "La", "La", "Pt", "Pt", "Pt", "Pt", "Pt", "Pt", "Pt", "Pt", "Pt", "Pt", "Pt", "Pt", "Pt", "Pt", "Pt", "Pt", "Pt", "Pt", "Pt", "Pt", "La", "La", "La", "La", "Pt", "Pt", "Pt", "Pt"], "cartesian_positions_angstrom": [[-0.21, 7.246, -16.748], [-3.258, 10.262, -16.749], [2.755, 4.263, -16.675], [-6.36, 13.25, -16.376], [-9.002, 13.675, -16.122], [-4.632, 5.78, -16.03], [-7.785, 8.756, -15.903], [0.252, 4.735, -15.866], [-2.676, 7.766, -15.864], [-5.739, 10.76, -15.762], [-10.821, 11.789, -15.827], [-1.765, 2.762, -15.758], [-5.216, 8.265, -15.236], [-8.275, 11.286, -15.018], [0.714, 2.205, -14.971], [-2.17, 5.287, -14.957], [-7.648, 14.085, -13.859], [-2.903, 10.109, -13.893], [-0.194, 7.4, -13.821], [2.488, 4.416, -13.675], [-6.892, 9.413, -13.455], [-3.757, 6.864, -13.478], [-0.45, 3.968, -13.225], [-5.745, 12.273, -13.075], [-9.874, 12.35, -12.789], [-5.168, 8.257, -12.103], [-0.041, 2.218, -11.571], [-3.924, 5.488, -11.466], [-7.941, 14.441, -11.436], [-0.05, 5.662, -11.439], [-7.868, 10.369, -11.392], [-4.114, 10.236, -11.124], [1.994, 5.952, -10.033], [-5.899, 5.984, -10.007], [1.951, 2.16, -10.013], [-9.958, 10.037, -9.984], [-2.007, 5.882, -9.962], [-6.105, 10.089, -9.699], [-9.989, 12.1, -8.613], [-2.008, 7.952, -8.575], [-2.045, 3.91, -8.523], [-6.025, 7.972, -8.483], [2.043, 4.041, -8.498], [-6.01, 12.135, -8.414], [-3.988, 7.987, -7.112], [-0.02, 3.987, -7.116], [-11.984, 12.042, -7.115], [-0.035, 7.966, -7.107], [-8.046, 12.102, -7.078], [-7.992, 8.019, -7.034], [-8.017, 10.061, -5.677], [-8.018, 14.074, -5.661], [-4.012, 5.982, -5.686], [-4.011, 9.996, -5.671], [0.011, 1.999, -5.681], [-0.008, 5.983, -5.675], [-6.015, 6.015, -4.253], [-6.015, 10.024, -4.253], [-2.005, 2.005, -4.253], [-2.005, 6.015, -4.253], [-10.024, 10.024, -4.253], [-10.024, 14.034, -4.253], [-6.015, 8.019, -2.835], [-6.015, 12.029, -2.835], [-2.005, 4.01, -2.835], [-2.005, 8.019, -2.835], [-10.024, 12.029, -2.835], [2.005, 4.01, -2.835], [-4.01, 4.01, -1.418], [-4.01, 8.019, -1.418], [0.0, 0.0, -1.418], [0.0, 4.01, -1.418], [-8.019, 8.019, -1.418], [-8.019, 12.029, -1.418], [-4.01, 6.015, 0.0], [-4.01, 10.024, 0.0], [0.0, 2.005, 0.0], [0.0, 6.015, 0.0], [-8.019, 10.024, 0.0], [-8.019, 14.034, 0.0], [-2.005, 2.005, 1.418], [-2.005, 6.015, 1.418], [-10.024, 10.024, 1.418], [2.005, 2.005, 1.418], [-6.015, 6.015, 1.418], [-6.015, 10.024, 1.418], [-2.005, 4.01, 2.835], [-2.005, 8.019, 2.835], [-10.024, 12.029, 2.835], [2.005, 4.01, 2.835], [-6.015, 8.019, 2.835], [-6.015, 12.029, 2.835], [0.0, 0.0, 4.253], [0.0, 4.01, 4.253], [-8.019, 8.019, 4.253], [-8.019, 12.029, 4.253], [-4.01, 4.01, 4.253], [-4.01, 8.019, 4.253], [-0.039, 1.989, 5.663], [-0.026, 6.023, 5.676], [-8.019, 10.038, 5.675], [-8.012, 14.026, 5.682], [-3.992, 6.002, 5.675], [-3.977, 10.036, 5.666], [-10.057, 14.0, 7.048], [-5.987, 10.064, 7.056], [1.961, 6.012, 7.103], [-5.979, 6.014, 7.104], [-10.013, 10.045, 7.119], [-2.012, 6.009, 7.136], [1.872, 3.947, 8.446], [-5.907, 8.072, 8.449], [-5.937, 12.039, 8.524], [-2.046, 8.03, 8.557], [-1.983, 3.985, 8.559], [-10.071, 12.055, 8.554], [3.835, 3.991, 9.836], [-7.858, 8.031, 9.868], [-7.98, 12.038, 9.886], [-0.013, 8.008, 9.9], [-4.026, 8.081, 10.054], [-0.011, 3.936, 10.065], [-7.694, 10.027, 11.278], [-8.339, 14.078, 11.336], [-4.042, 5.987, 11.358], [-0.01, 6.03, 11.376], [-3.585, 10.258, 11.593], [-0.468, 1.675, 11.609], [-5.967, 13.818, 12.117], [-1.672, 9.607, 13.093], [1.637, 6.262, 13.111], [-11.342, 11.733, 13.138], [-4.903, 11.804, 13.152], [-5.388, 8.687, 13.514], [1.309, 3.094, 13.555], [-2.047, 5.83, 13.586], [-8.079, 11.924, 13.667], [-0.048, 7.873, 14.631], [-6.036, 13.862, 14.68], [-0.887, 0.972, 14.97], [-3.181, 10.79, 14.981], [-2.581, 8.284, 15.504], [-1.514, 3.456, 15.563], [-10.46, 12.398, 15.651], [0.54, 5.452, 15.667], [-4.612, 6.285, 15.674], [-5.617, 11.4, 15.761], [-7.637, 9.321, 15.745], [-8.454, 14.464, 15.767], [-5.069, 8.849, 16.427], [0.99, 2.889, 16.44], [-2.028, 5.886, 16.519], [-8.06, 11.88, 16.599], [-3.058, 10.872, 18.031], [-6.066, 13.895, 18.034], [2.964, 4.885, 18.037], [-0.036, 7.886, 17.931], [-3.569, 7.389, 18.008], [-6.536, 10.333, 18.064], [-9.628, 13.381, 18.057], [-0.509, 4.358, 18.016], [-5.052, 8.858, 19.665], [-8.073, 11.878, 19.597], [0.957, 2.864, 19.658], [-2.039, 5.865, 19.566], [-4.534, 6.349, 20.343], [-7.583, 9.368, 20.355], [-10.583, 12.378, 20.39], [-1.548, 3.361, 20.338], [-2.52, 8.368, 20.321], [-5.565, 11.383, 20.357], [-8.574, 14.381, 20.379], [0.455, 5.368, 20.358], [-3.031, 10.871, 21.088], [-6.077, 13.9, 21.154], [2.95, 4.862, 21.104], [-0.024, 7.857, 21.102], [-5.024, 8.878, 22.725], [-8.07, 11.9, 22.648], [0.912, 2.852, 22.771], [-2.079, 5.887, 22.683], [-1.523, 9.348, 22.67], [-4.564, 12.337, 22.656], [-7.661, 15.432, 22.742], [1.508, 6.358, 22.693]]}, "structure_relaxed_in_r2scan": {"lattice_angstrom": [[4.01, 4.01, 0.0], [-12.029, 12.029, 0.0], [-2.79, 3.645, 40.886]], "species": ["Pt", "Pt", "Pt", "Pt", "Pt", "Pt", "Pt", "Pt", "Pt", "Pt", "Pt", "Pt", "Pt", "Pt", "Pt", "Pt", "Pt", "La", "La", "La", "Pt", "Pt", "Pt", "La", "La", "As", "As", "As", "As", "As", "As", "As", "Ga", "Ga", "Ga", "Ga", "Ga", "Ga", "As", "As", "As", "As", "As", "As", "Ga", "Ga", "Ga", "Ga", "Ga", "Ga", "As", "As", "As", "As", "As", "As", "Ga", "Ga", "Ga", "Ga", "Ga", "Ga", "As", "As", "As", "As", "As", "As", "Ga", "Ga", "Ga", "Ga", "Ga", "Ga", "As", "As", "As", "As", "As", "As", "Ga", "Ga", "Ga", "Ga", "Ga", "Ga", "As", "As", "As", "As", "As", "As", "Ga", "Ga", "Ga", "Ga", "Ga", "Ga", "As", "As", "As", "As", "As", "As", "Ga", "Ga", "Ga", "Ga", "Ga", "Ga", "As", "As", "As", "As", "As", "As", "Ga", "Ga", "Ga", "Ga", "Ga", "Ga", "As", "As", "As", "As", "As", "As", "Ga", "Pt", "Pt", "Pt", "Pt", "La", "La", "La", "La", "Pt", "Pt", "Pt", "Pt", "Pt", "Pt", "Pt", "Pt", "Pt", "Pt", "Pt", "Pt", "Pt", "Pt", "Pt", "Pt", "La", "La", "La", "La", "Pt", "Pt", "Pt", "Pt", "Pt", "Pt", "Pt", "Pt", "Pt", "Pt", "Pt", "Pt", "Pt", "Pt", "Pt", "Pt", "Pt", "Pt", "Pt", "Pt", "La", "La", "La", "La", "Pt", "Pt", "Pt", "Pt"], "cartesian_positions_angstrom": [[-0.203, 7.245, -16.743], [-3.246, 10.237, -16.744], [2.727, 4.224, -16.642], [-6.301, 13.248, -16.493], [-8.931, 13.646, -16.054], [-4.628, 5.773, -16.009], [-7.762, 8.709, -15.887], [0.212, 4.732, -15.883], [-2.687, 7.739, -15.87], [-5.767, 10.714, -15.829], [-10.817, 11.777, -15.852], [-1.764, 2.77, -15.735], [-5.218, 8.244, -15.182], [-8.302, 11.222, -15.02], [0.742, 2.215, -15.011], [-2.192, 5.279, -14.913], [-7.68, 14.216, -13.796], [-2.924, 10.082, -13.912], [-0.221, 7.393, -13.834], [2.454, 4.498, -13.684], [-6.825, 9.499, -13.449], [-3.794, 6.839, -13.426], [-0.488, 3.9, -13.208], [-5.706, 12.372, -13.283], [-9.846, 12.369, -12.809], [-5.247, 8.233, -12.012], [-0.036, 2.18, -11.496], [-3.953, 5.413, -11.445], [-7.958, 14.56, -11.354], [-0.048, 5.628, -11.438], [-7.851, 10.444, -11.363], [-4.147, 10.304, -11.181], [1.974, 5.949, -10.0], [-5.925, 6.014, -10.033], [1.96, 2.139, -9.961], [-9.947, 10.031, -9.98], [-2.025, 5.887, -9.976], [-6.097, 10.092, -9.682], [-9.982, 12.081, -8.582], [-2.025, 7.964, -8.593], [-2.05, 3.922, -8.518], [-6.02, 7.972, -8.468], [2.037, 4.035, -8.471], [-6.004, 12.136, -8.405], [-3.988, 7.987, -7.103], [-0.028, 3.986, -7.108], [-11.976, 12.042, -7.104], [-0.05, 7.976, -7.117], [-8.04, 12.096, -7.069], [-7.992, 8.02, -7.028], [-8.014, 10.06, -5.668], [-8.018, 14.074, -5.653], [-4.012, 5.981, -5.683], [-4.01, 9.998, -5.666], [0.012, 2.002, -5.671], [-0.011, 5.99, -5.677], [-6.015, 6.015, -4.253], [-6.015, 10.024, -4.253], [-2.005, 2.005, -4.253], [-2.005, 6.015, -4.253], [-10.024, 10.024, -4.253], [-10.024, 14.034, -4.253], [-6.015, 8.019, -2.835], [-6.015, 12.029, -2.835], [-2.005, 4.01, -2.835], [-2.005, 8.019, -2.835], [-10.024, 12.029, -2.835], [2.005, 4.01, -2.835], [-4.01, 4.01, -1.418], [-4.01, 8.019, -1.418], [0.0, 0.0, -1.418], [0.0, 4.01, -1.418], [-8.019, 8.019, -1.418], [-8.019, 12.029, -1.418], [-4.01, 6.015, 0.0], [-4.01, 10.024, 0.0], [0.0, 2.005, 0.0], [0.0, 6.015, 0.0], [-8.019, 10.024, 0.0], [-8.019, 14.034, 0.0], [-2.005, 2.005, 1.418], [-2.005, 6.015, 1.418], [-10.024, 10.024, 1.418], [2.005, 2.005, 1.418], [-6.015, 6.015, 1.418], [-6.015, 10.024, 1.418], [-2.005, 4.01, 2.835], [-2.005, 8.019, 2.835], [-10.024, 12.029, 2.835], [2.005, 4.01, 2.835], [-6.015, 8.019, 2.835], [-6.015, 12.029, 2.835], [0.0, 0.0, 4.253], [0.0, 4.01, 4.253], [-8.019, 8.019, 4.253], [-8.019, 12.029, 4.253], [-4.01, 4.01, 4.253], [-4.01, 8.019, 4.253], [-0.039, 1.986, 5.663], [-0.025, 6.023, 5.675], [-8.018, 10.038, 5.67], [-8.018, 14.023, 5.678], [-3.999, 6.003, 5.676], [-3.978, 10.038, 5.663], [-10.056, 13.983, 7.049], [-5.991, 10.063, 7.05], [1.964, 6.007, 7.105], [-5.988, 6.006, 7.109], [-10.015, 10.033, 7.109], [-2.012, 6.008, 7.129], [1.88, 3.937, 8.44], [-5.922, 8.074, 8.443], [-5.942, 12.034, 8.524], [-2.047, 8.022, 8.556], [-1.988, 3.988, 8.548], [-10.073, 12.03, 8.553], [3.841, 3.97, 9.849], [-7.869, 8.017, 9.88], [-7.986, 12.019, 9.89], [-0.009, 8.008, 9.909], [-4.037, 8.066, 10.044], [-0.014, 3.924, 10.058], [-7.688, 10.021, 11.3], [-8.373, 14.043, 11.344], [-4.049, 5.987, 11.37], [-0.01, 6.016, 11.364], [-3.606, 10.229, 11.577], [-0.457, 1.687, 11.585], [-5.983, 13.818, 12.113], [-1.716, 9.55, 13.095], [1.668, 6.289, 13.105], [-11.361, 11.73, 13.131], [-4.85, 11.859, 13.145], [-5.398, 8.706, 13.555], [1.307, 3.07, 13.59], [-2.033, 5.847, 13.597], [-8.072, 11.93, 13.692], [-0.039, 7.879, 14.64], [-6.026, 13.884, 14.675], [-0.917, 0.949, 14.95], [-3.154, 10.809, 14.977], [-2.558, 8.31, 15.535], [-1.523, 3.432, 15.585], [-10.474, 12.401, 15.668], [0.541, 5.454, 15.685], [-4.606, 6.296, 15.679], [-5.614, 11.398, 15.743], [-7.635, 9.323, 15.744], [-8.454, 14.47, 15.754], [-5.059, 8.856, 16.46], [0.99, 2.89, 16.468], [-2.037, 5.88, 16.491], [-8.057, 11.888, 16.589], [-3.048, 10.876, 18.019], [-6.054, 13.888, 18.031], [2.97, 4.878, 18.024], [-0.032, 7.884, 17.92], [-3.555, 7.38, 17.998], [-6.519, 10.375, 18.046], [-9.596, 13.395, 18.045], [-0.522, 4.371, 18.003], [-5.046, 8.862, 19.619], [-8.069, 11.885, 19.599], [0.953, 2.868, 19.611], [-2.035, 5.874, 19.562], [-4.518, 6.371, 20.353], [-7.58, 9.361, 20.312], [-10.592, 12.381, 20.353], [-1.549, 3.364, 20.327], [-2.517, 8.378, 20.317], [-5.554, 11.38, 20.346], [-8.577, 14.397, 20.358], [0.454, 5.364, 20.348], [-3.02, 10.874, 21.082], [-6.079, 13.901, 21.121], [2.947, 4.871, 21.118], [-0.029, 7.862, 21.078], [-5.013, 8.885, 22.684], [-8.064, 11.885, 22.62], [0.925, 2.855, 22.71], [-2.075, 5.874, 22.664], [-1.496, 9.376, 22.664], [-4.54, 12.363, 22.627], [-7.622, 15.428, 22.706], [1.477, 6.372, 22.676]]}}], "notes_on_the_results": {"notes": ["in cells 3 and 4 the two interfaces together are rich in the semiconductor's anions, as the search could choose among a face's endings and add atoms; a real contact with fewer to draw on could have another barrier", "in 2 of its 4 cells the two crystals have mixed, so the interface isn't abrupt: the barrier there is that of the mixed layer found, and not of the contact's own crystal and face, and the interface energy includes the heat of that reaction, as far as this thin cell and short search let it go", "the search could add or remove atoms at the chemical potentials given, as if from a reservoir, and the interface energy includes what that gained; had the two crystals been their only source, with pure elements left over, the same cells would give 1.25 J/m², or less if those elements reacted in turn", "the calculated gap is 0.2 to 0.4 eV narrower than the measured one"]}, "run_times": ["structure search with the learned potential PET-MAD, 4 runs (133 to 185 atoms): 527 to 920 s each on 16 vCPUs (Intel Xeon).", "r²SCAN relaxation in our DFT code, 2 runs (133 to 136 atoms): 190 to 333 s each on 16 vCPUs (Intel Xeon).", "r²SCAN single point in our DFT code (136 atoms): 905 s on 16 vCPUs (AMD EPYC).", "r²SCAN single point in our DFT code, 3 runs (133 to 185 atoms): 97 to 257 s each on 60 vCPUs (AMD EPYC, Intel Xeon).", "r²SCAN relaxation in our DFT code, 2 runs (184 to 185 atoms): 307 to 554 s each on 60 vCPUs (AMD EPYC)."]}